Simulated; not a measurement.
{"formula": "CsMgPO4·6H2O", "space_group": "P6_3mc", "property": "phonon spectrum", "method": {"name": "harmonic phonons by finite displacements in r²SCAN+rVV10", "program": "Our DFT code for the forces and phonopy 4.13 for the interpolation, with our own scripts for the force constants and sums", "known_error": "In our tests of r²SCAN, 11 of 136 crystals with a measured structure had an imaginary mode, and in 7 crystals whose lowest mode was at 20i to 73i cm⁻¹, VASP's lay within 9 cm⁻¹ of it."}, "notes": ["The LO–TO splitting is from Born charges and ε∞ found by perturbation theory in our DFT code with r²SCAN.", "The zone's boundary is listed only where a wave doubles the cell.", "A negative frequency is an imaginary one.", "The remaining notes are on the crystal's structure and ground state.", "The gap in r²SCAN+rVV10 is typically 20 to 30% too narrow, by our tests."], "caution": "Some of these results are doubtful; see the notes after them.", "structure": {"cell": {"a": 6.8, "c": 12.026}, "sites": [["Cs", "2b", "1/3", "2/3", -0.0049], ["Mg", "2b", "1/3", "2/3", 0.3807], ["H", "6c", 0.116, 0.884, 0.4264], ["H", "6c", 0.1626, 0.8374, 0.5516], ["H", "12d", 0.0195, 0.393, 0.7439], ["P", "2a", 0, 0, 0.2219], ["O", "2a", 0, 0, 0.3503], ["O", "6c", 0.124, 0.876, 0.6805], ["O", "6c", 0.186, 0.814, 0.4722], ["O", "6c", 0.4801, 0.5199, 0.2838]], "relaxed_in": "r²SCAN+rVV10", "starting_structure": "a measured one from the Crystallography Open Database"}, "values": {"has_imaginary_modes": null, "highest_frequency_cm-1": 3389, "optical_frequencies_at_gamma_cm-1": [-19, 14, 14, 44, 44, 51, 51, 54, 54, 61, 61, 67, 75, 75, 87, 104, 104, 120, 120, 122, 139, 139, 148, 171, 171, 177, 199, 218, 218, 225, 231, 231, 237, 237, 238, 267, 271, 288, 292, 292, 301, 301, 308, 308, 319, 325, 325, 338, 338, 395, 403, 437, 437, 441, 449, 449, 450, 460, 460, 484, 484, 549, 549, 558, 558, 586, 591, 701, 702, 747, 755, 755, 759, 764, 764, 788, 788, 798, 798, 808, 822, 827, 845, 845, 852, 857, 857, 865, 865, 865, 865, 884, 884, 884, 885, 885, 911, 915, 920, 920, 926, 928, 928, 940, 945, 996, 1010, 1010, 1012, 1012, 1051, 1671, 1671, 1679, 1679, 1698, 1698, 1704, 1704, 1708, 1729, 1734, 1763, 3083, 3083, 3090, 3090, 3114, 3116, 3116, 3144, 3144, 3146, 3146, 3157, 3157, 3163, 3163, 3229, 3229, 3231, 3232, 3232, 3247, 3247, 3336, 3378], "frequencies_at_zone_boundary_cm-1": {"A": [0, 0, 0, 0, 35, 35, 42, 42, 52, 52, 52, 52, 73, 73, 73, 73, 106, 106, 110, 110, 119, 119, 119, 119, 146, 146, 146, 146, 184, 184, 221, 221, 221, 221, 240, 240, 265, 265, 265, 265, 269, 269, 309, 309, 309, 309, 324, 324, 332, 332, 332, 332, 400, 400, 440, 440, 440, 440, 447, 447, 474, 474, 474, 474, 554, 554, 554, 554, 592, 592, 701, 701, 753, 753, 759, 759, 759, 759, 792, 792, 792, 792, 811, 811, 843, 843, 850, 850, 850, 850, 867, 867, 867, 867, 884, 884, 884, 884, 899, 899, 924, 924, 924, 924, 924, 924, 943, 943, 1011, 1011, 1011, 1011, 1054, 1054, 1674, 1674, 1674, 1674, 1701, 1701, 1701, 1701, 1715, 1715, 1756, 1756, 3086, 3086, 3086, 3086, 3116, 3116, 3145, 3145, 3145, 3145, 3160, 3160, 3160, 3160, 3221, 3221, 3231, 3231, 3231, 3231, 3266, 3266, 3368, 3368], "M": [21, 31, 34, 37, 42, 47, 49, 51, 53, 56, 68, 74, 78, 82, 82, 83, 102, 103, 117, 121, 136, 140, 150, 159, 161, 171, 177, 179, 194, 203, 213, 219, 220, 221, 226, 232, 237, 238, 240, 259, 264, 274, 286, 308, 310, 315, 315, 325, 344, 345, 350, 374, 384, 400, 410, 419, 436, 442, 455, 456, 468, 472, 480, 490, 551, 560, 566, 572, 573, 575, 724, 728, 734, 744, 748, 760, 765, 769, 787, 795, 813, 818, 826, 835, 840, 843, 845, 847, 850, 854, 864, 866, 872, 875, 877, 880, 880, 885, 886, 889, 902, 903, 905, 910, 913, 925, 958, 967, 996, 1013, 1019, 1030, 1042, 1066, 1672, 1672, 1678, 1679, 1697, 1703, 1705, 1710, 1721, 1723, 1734, 1740, 3084, 3087, 3096, 3099, 3101, 3118, 3120, 3120, 3143, 3143, 3161, 3162, 3166, 3166, 3210, 3221, 3226, 3228, 3229, 3238, 3241, 3263, 3360, 3388], "L": [32, 32, 33, 33, 45, 45, 50, 50, 54, 54, 76, 76, 78, 78, 80, 80, 99, 99, 125, 125, 141, 141, 158, 158, 161, 161, 174, 174, 196, 196, 218, 218, 219, 219, 233, 233, 236, 236, 250, 250, 270, 270, 292, 292, 311, 311, 320, 320, 347, 347, 365, 365, 394, 394, 423, 423, 426, 426, 457, 457, 470, 470, 486, 486, 556, 556, 569, 569, 574, 574, 726, 726, 739, 739, 755, 755, 767, 767, 790, 790, 815, 815, 830, 830, 843, 843, 847, 847, 851, 851, 866, 866, 876, 876, 878, 878, 879, 879, 888, 888, 904, 904, 909, 909, 917, 917, 962, 962, 1015, 1015, 1016, 1016, 1054, 1054, 1675, 1675, 1676, 1676, 1701, 1701, 1706, 1706, 1726, 1726, 1735, 1735, 3086, 3086, 3096, 3096, 3111, 3111, 3120, 3120, 3143, 3143, 3164, 3164, 3164, 3164, 3214, 3214, 3228, 3228, 3233, 3233, 3253, 3253, 3376, 3376]}, "dispersion_cm-1": {"(ζ, 0, 0)": {"ζ = 0": [-19, 0, 0, 0, 14, 14, 44, 44, 51, 51, 54, 61, 61, 66, 67, 75, 76, 87, 104, 104, 120, "…", 3232, 3232, 3247, 3247, 3292, 3336, 3378], "ζ = 1/4*": [-14, 21, 31, 36, 36, 41, 44, 47, 52, 53, 56, 63, 69, 75, 76, 82, "…", 3243, 3246, 3275, 3351, 3383], "ζ = 1/2": [21, 31, 34, 37, 42, 47, 49, 51, 53, 56, 68, 74, 78, 82, 82, "…", 3238, 3241, 3263, 3360, 3388]}, "(ζ, ζ, 0)": {"ζ = 0": [-19, 0, 0, 0, 14, 14, 44, 44, 51, 51, 54, 61, 61, 66, 67, 75, 76, 87, 104, 104, 120, "…", 3232, 3232, 3247, 3247, 3292, 3336, 3378], "ζ = 1/3*": [32, 32, 43, 44, 44, 44, 51, 61, 61, 62, 75, 75, 78, 78, 85, 86, 86, 96, 129, 139, 139, 147, "…", 3230, 3230, 3237, 3250, 3250, 3360, 3389], "ζ = 1/2": [21, 31, 34, 37, 42, 47, 49, 51, 53, 56, 68, 74, 78, 82, 82, "…", 3238, 3241, 3263, 3360, 3388]}, "(0, 0, ζ)": {"ζ = 0": [-19, 0, 0, 0, 14, 14, 44, 51, 51, 54, 54, 55, 61, 61, 67, 75, 75, 87, 104, 104, 120, 120, 122, 139, 139, "…", 3232, 3232, 3247, 3284, 3355, 3378], "ζ = 1/4*": [-2, -2, 8, 9, 9, 34, 44, 51, 51, 54, 54, 55, 67, 67, 68, 75, 75, 97, 109, 109, 119, 121, 121, "…", 3232, 3232, 3253, 3278, 3359, 3375], "ζ = 1/2": [0, 0, 0, 0, 35, 35, 42, 42, 52, 52, 52, 52, 73, 73, 73, 73, 106, 106, 110, 110, 119, 119, 119, 119, 146, 146, 146, 146, 184, 184, 221, 221, 221, 221, 240, 240, 265, 265, 265, 265, 269, 269, 309, 309, 309, 309, "…", 3160, 3160, 3160, 3160, 3221, 3221, 3231, 3231, 3231, 3231, 3266, 3266, 3368, 3368]}}, "density_of_states": {"bin_width_cm-1": 200, "percent_of_modes": [20, 16, 11, 7, 19, 4, 0, 0, 8, 0, 0, 0, 0, 0, 0, 9, 7], "percent_imaginary": 0.1}, "mean_frequency_cm-1": null, "zero_point_energy_meV_per_atom": null, "vibrational_entropy_J_per_K_mol_atoms": null, "isochoric_heat_capacity_J_per_K_mol_atoms": null}, "ground_state": {"method": "r²SCAN+rVV10", "program": "our DFT code", "energy_above_hull_meV_per_atom": 0, "magnetic_order": "none"}, "notes_on_the_results": {"notes": ["The force constants are from frozen waves at 4 distinct wavevectors, on a superlattice that is at least 13 Å across. One more wave was calculated, where the interpolation was imaginary.", "It isn't settled whether any mode is imaginary. The lowest calculated mode is 19i cm⁻¹ at Γ. That mode's stiffness is within the calculation's noise of zero. It has 97% of its kinetic energy on O, and moves the atoms mostly perpendicular to c. O moves furthest.", "The optical frequencies at Γ are without the shift of the longitudinal modes, which takes none above the highest.", "The sums over the modes don't count as values, since they need every mode to be real, which is in doubt. With every imaginary mode, which is 0.1% of all, taken as a real one of the same size, the sums over the zone give a mean frequency of 1019 cm⁻¹, a zero-point energy of 189.5 meV per atom, and at 298 K an entropy of 14.4 and a heat capacity of 12.0 J/(K·mol of atoms). The lowest gap in the spectrum runs from 203 to 209 cm⁻¹.", "The dispersion's lines are in the reciprocal axes of the conventional cell, and run from Γ up to the wave that doubles the primitive cell. A point with * is interpolated, which is least sure for the lowest branches, and can make a real mode imaginary. At ζ = 0 the longitudinal modes have their shift for that direction. Here the interpolation may well make the lowest modes too soft. Only the lowest and the highest modes are listed, and … stands for the rest."]}, "run_times": {"this_property": ["Our DFT code, r²SCAN+rVV10 single point (50 atoms, 24 k-points): 27 s on 4 vCPUs (AMD EPYC).", "Our DFT code, r²SCAN+rVV10 single point, 179 runs: from 10 s (50 atoms, 24 k-points) to 98 s (250 atoms, 10 k-points) on 16 vCPUs (AMD EPYC), summing to 95 min.", "Our DFT code, r²SCAN DFPT permittivity and Born charges with their ground state (50 atoms, 32 k-points, further k-points of its own for the field's response): 28 s on 16 vCPUs (AMD EPYC).", "phonopy, phonon spectrum and thermal properties from given force constants (50 atoms): 13 s on 4 vCPUs (AMD EPYC).", "phonopy, phonon density of states from given force constants (50 atoms): 5 s on 4 vCPUs (AMD EPYC).", "phonopy, phonon dispersion from given force constants (50 atoms): 3 s on 4 vCPUs (AMD EPYC).", "Together these used 26 vCPU-hours."]}}